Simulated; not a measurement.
{"formula": "BaIrSn", "space_group": "P2_1/c", "property": "relaxed structure and formation energy", "method": {"name": "r²SCAN", "program": "our DFT code", "known_error": "On alloys and other crystals with few anions or none in our tests, it missed measured formation enthalpies by 0.05 eV per atom and volumes by 1.5% on average. Its competing phases and elements may have used any of our builds. Put on one zero, their energies agreed within 0.13 meV per atom in nine of ten, but about one magnetic run in fifty ended in another state."}, "notes": ["A learned potential took the relaxation's first steps, and DFT finished it. No distortion of lower symmetry was looked for, except any that an order of spins or orbitals brings, so the crystal may be unstable against one.", "The values with spin–orbit coupling rest on a further run, with no atom moved. All the others leave it out. In our tests on six compounds, our DFT code and VASP differed by 0.01 eV per atom on average in the coupling's effect on the formation energy.", "The hull is built from a list of measured and predicted phases of these elements, in the same method. Most of those were relaxed by a learned potential and then loosely by DFT, which in a few left the potential's cell as it was.", "In our tests the cohesive energies of 22 transition metals missed by 0.4 eV per atom on average, and a compound carries its elements' errors in proportion.", "The states at the Fermi level are averaged over about 0.1 eV.", "The formation energy is relative to bcc Ba, fcc Ir and grey Sn.", "r²SCAN puts grey tin, the reference for Sn, about 0.1 eV per atom too far below white tin, the metal (against the real difference in Mehl et al., arXiv:2010.07168). So a metal's formation energy can be about 0.1 eV too high for each Sn atom, as our fit to measured intermetallics also finds, with a wide scatter. That changes its energy above the hull only where elemental Sn is a competing phase."], "values": {"formation_energy_eV_per_atom": -0.555, "energy_above_hull_meV_per_atom": 30, "cohesive_energy_eV_per_atom": 4.7, "band_gap_eV": 0.0, "states_at_fermi_level_per_eV_per_atom": 0.5, "unenhanced_sommerfeld_coefficient_mJ_per_K2_per_mol_of_atoms": 1.17, "density_g_per_cm3": 8.36, "volume_Å3_per_atom": 29.67, "magnetic_order": "none", "formation_energy_with_spin_orbit_eV_per_atom": -0.541, "band_gap_with_spin_orbit_eV": 0.0, "states_at_fermi_level_with_spin_orbit_per_eV_per_atom": 0.5, "dimensions_of_bonding": 3, "is_polar": false, "nearest_neighbours_Å": {"Ir–Sn": 2.56, "Ba–Ir": 3.08}, "neighbours": {"Ba": "4 Ir at 3.08 to 3.82 Å, 7 Sn at 3.71 to 3.85 Å and 1 Ba at 4.00 Å", "Ir": "3 Sn (1 at 2.56, 1 at 2.61 and 1 at 2.62 Å), 1 Ir at 2.91 Å and 4 Ba at 3.08 to 3.82 Å", "Sn": "3 Ir (1 at 2.56, 1 at 2.61 and 1 at 2.62 Å) and 7 Ba at 3.71 to 3.85 Å"}, "lowest_mixture_of_other_formulas": [{"formula": "Ba3Ir4Sn4", "space_group": "I-43m", "share_of_atoms": 0.611, "formation_energy_eV_per_atom": -0.55, "structure_is_by_analogy": true}, {"formula": "BaSn", "space_group": "Cmcm", "share_of_atoms": 0.222, "formation_energy_eV_per_atom": -0.846, "structure_is_from": "the Materials Project"}, {"formula": "BaIr2", "space_group": "P4_332", "share_of_atoms": 0.167, "formation_energy_eV_per_atom": -0.362, "structure_is_by_analogy": true}], "energy_above_that_mixture_meV_per_atom": 30}, "structure": {"cell": {"a": 6.845, "b": 7.192, "c": 8.659, "beta": 123.36}, "sites": [["Ba", "4e", 0.2018, 0.1355, 0.415], ["Ir", "4e", 0.379, 0.6096, 0.3307], ["Sn", "4e", 0.3016, 0.6396, 0.5932]], "relaxed_in": "r²SCAN", "before_relaxation": {"source": "a calculated one from the Alexandria database", "space_group": "P2_1/c", "cell": {"a": 6.92, "b": 7.239, "c": 8.646, "beta": 123.1}, "sites": [["Ba", "4e", 0.2017, 0.1369, 0.4151], ["Ir", "4e", 0.3758, 0.6029, 0.3275], ["Sn", "4e", 0.2977, 0.6408, 0.5921]]}}, "notes_on_the_results": {"notes": ["Another structure of this formula, one from Alexandria in space group C2/m, lies 8 meV per atom below the crystal. That structure has a formation energy of −0.563 eV per atom and 28.9 Å³ per atom, and is listed with 6 atoms in its primitive cell. On its own mesh of k-points, that structure's gap is zero in r²SCAN.", "No lower state came from starting with parallel or opposed spins."]}, "run_times": {"relaxation_and_ground_state": ["The learned potential PET-MAD, first guess at the structure, which DFT may not use (12 atoms): 13 s on 4 vCPUs (AMD EPYC).", "Our DFT code, r²SCAN single point, 2 runs (12 atoms): 27 s (96 k-points, light settings) and 38 s (24 k-points, spin-polarised) on 4 vCPUs (Intel Xeon).", "Our DFT code, r²SCAN single point, 9 runs: from 11 s to 33 s (both of those: 12 atoms, 96 k-points, spin-polarised, light settings) on 16 vCPUs (Intel Xeon), summing to 3.3 min.", "Our DFT code, r²SCAN relaxation (12 atoms, 120 k-points, 7 steps): 37 s on 16 vCPUs (Intel Xeon).", "Our DFT code, r²SCAN single point with band energies (12 atoms, 126 k-points, bands at 220 k-points): 39 s on 16 vCPUs (Intel Xeon).", "Our DFT code, r²SCAN single point with density of states (12 atoms, 60 k-points, 480-point k-mesh for the density of states): 31 s on 16 vCPUs (Intel Xeon).", "Our DFT code, r²SCAN+SOC single point with density of states (12 atoms, 60 k-points, 480-point k-mesh for the density of states): 1.8 min on 16 vCPUs (Intel Xeon).", "Together these used 1.9 vCPU-hours."]}}